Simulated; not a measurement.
{"formula": "Rh4Pt4Sn", "space_group": "I4/mmm", "property": "orbital make-up of the electronic states", "method": {"name": "r²SCAN, with Löwdin's projections of the states", "program": "our DFT code", "known_error": "In our tests on 61 crystals, our DFT code and VASP agreed within 0.05 eV on a centre and 1 point on a share nine times in ten, but another choice of orbitals often changes a share by 10 to 60% of itself, and typically moves a centre by 0.1 eV, or by 0.3 for an early metal's d and 0.7 for a metal's p."}, "notes": ["Our DFT code projects the states on free atoms' orbitals, made orthogonal by Löwdin's method, and our own script averages over energy, so counts and shares are approximate.", "A shell's centre is the mean energy of the middle 80% of its filled states, over all its element's atoms, and its marks are the means around their 10% and 90% points. Its count includes its share of the bonds, so a formally empty shell has one too.", "Energies are from the Fermi level, and states are counted down to −12 eV, or −17 for Sn 5s and Sn 5p. A shell may have gaps between its marks, so its centre is a mean and needn't be a level. Weight in a distant band can pull a mark far out, and the centre too.", "Densities of states are of both spins, and are converged to about 5%, except beside narrow peaks and in dips. Those at the Fermi level are averaged over about 0.1 eV, so beside a steep edge they take in its tail.", "The rest of the states lies in shells that aren't named, such as most elements' outer s, or in no orbital, as between the atoms. Most metals' empty p shells aren't projected on, so their neighbours' counts and shares take in part of that weight.", "These states are calculated without spin–orbit coupling, which would split Pt 5d and Sn 5p."], "structure": {"cell": {"a": 8.331, "c": 3.888}, "sites": [["Rh", "8h", 0.3342, 0.3342, 0], ["Pt", "8i", 0.3308, 0, 0], ["Sn", "2a", 0, 0, 0]], "relaxed_in": "r²SCAN", "starting_structure": "a calculated one from the Alexandria database"}, "values": {"filled_shells": {"Rh 4d": {"electrons_per_atom": 8.3, "centre_eV": -2.59, "lower_mark_eV": -5.3, "upper_mark_eV": -0.4}, "Pt 5d": {"electrons_per_atom": 8.9, "centre_eV": -3.57, "lower_mark_eV": -5.9, "upper_mark_eV": -0.9}, "Sn 5s": {"electrons_per_atom": 1.2, "centre_eV": -9.05, "lower_mark_eV": -10.2, "upper_mark_eV": -4.1}, "Sn 5p": {"electrons_per_atom": 2.6, "centre_eV": -4.85, "lower_mark_eV": -6.9, "upper_mark_eV": -1.9}}, "states_at_the_fermi_level_per_eV_per_atom": 1.03, "mean_states_per_eV_per_atom_in_ranges_from_the_fermi_level": {"−1.5 to 0 eV": 1.26, "−0.3 to 0 eV": 1.28, "0 to 0.3 eV": 0.99, "0 to 1.5 eV": 0.64}, "shares_at_the_fermi_level_percent": {"Rh 4d": 64, "Pt 5d": 29, "Sn 5p": 1, "Sn 5s": 1, "the rest": 5}, "states_at_the_fermi_level_per_eV_per_atom_of_its_element": {"Rh 4d": 1.48, "Pt 5d": 0.68, "Sn 5s": 0.047, "Sn 5p": 0.1}}, "ground_state": {"method": "r²SCAN", "program": "our DFT code", "energy_above_hull_meV_per_atom": 38, "magnetic_order": "none"}, "notes_on_the_results": {"notes": ["Within 1.5 eV of the Fermi level the density of states, per eV and atom and averaged over about 0.1 eV, is highest (1.54) at −0.30 eV. Within 1.5 eV of the Fermi level it is lowest (0.27) at the upper end of that range."]}, "run_times": {"this_property": ["Our DFT code, r²SCAN single point with density of states (9 atoms, 10×10×10 k-mesh, 19×19×19 k-mesh for the density of states): 41 s on 16 vCPUs (AMD EPYC)."]}}